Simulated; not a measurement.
{"what": "The least recoil energy that knocks N off a surface, as in sputtering and in the ion step of plasma atomic layer etching", "surface": "a rearranged form of bare β-Si₃N₄(0001)", "kick": "It's given to the N atom, 50° from the outward normal, towards one azimuth that was drawn at random from those with no atom straight ahead.", "series": "Other records change the material, its ending, the modifier, its coverage, the kicked atoms or the angle.", "method": "Born–Oppenheimer molecular dynamics in plane-wave PAW DFT, with r²SCAN in VASP, a cutoff of 400 eV and no dipole correction. It has Γ alone, Gaussian smearing of 0.08 eV, whose free energy it follows, and the PAW files H, N and Si.", "search": "The kicked atoms are given one common velocity, and the rest start still, at 0 K. Velocity Verlet moves them on VASP's forces, with no thermostat and a time step that keeps each move under about 0.1 Å. As bonds stretch, the electrons are solved again from spin-polarised starts, and a lower state is taken. A trial near the threshold then goes back to about where that state became the lower. The energy that it still gains is added to the outward motion of the kicked atoms and their ligands. A trial ends once the leading atom has turned back, or has come clear, with whatever it carries, by 2.5 Å more than the covalent radii's sum and at least 4 Å, or by 0.8 Å less once it's over the whole slab and pulled by under 0.2 eV/Å. One that does neither in 1.6 ps or 700 steps, or that nears the slab's next image, counts as not leaving. One that is clear counts as leaving if it has energy to spare. That is its kinetic energy along the normal, less the binding that remains and the numerical drift of the total energy, of which a hot molecule, or one with atoms that weren't kicked, is charged only its rise's share. The binding comes from the slab and the fragment calculated apart, each neutral and as it stands. Kicks are tried until one that takes it off and one that doesn't lie within 6%. That assumes that a stronger kick never does less, which can fail where the atom runs into others or can take them with it. Where that seemed likely, a weaker kick was tried too.", "limits": "This is one site and one direction, and counts only the first flight. What leaves is taken to be neutral, and the electrons stay in their lowest state that was found. Their total spin is free to change, which a real flight may be too quick for, and would then cost more. There are no vibrations, which would spread the threshold, and no spin–orbit coupling, which would lower it for a heavy open-shell atom. It isn't the ion energy at which sputtering begins, since an ion passes on only part of its energy, and that has to be turned outwards.", "check_against_measurements": "Three thresholds in r²SCAN were checked against electron-beam damage. A threshold's largest part is the energy to free an atom, which was checked by 24 elements' cohesive energies, without zero-point or spin–orbit terms. In r²SCAN those are a mean of 0.36 eV (6%) off, and the differences between elements 0.51 eV (25%), of which 94% have the right sign. The three thresholds meet the marks that were set beforehand, and those differences miss theirs, of 20%. Neither check has a surface of this sort, so it's unchecked.", "slab": "H₁₈N₆₀Si₄₅, over 150 Å². The slab was cut from the bulk crystal, with five atomic planes. Its lowest layers are held at the bulk's places, and their cut bonds are capped with H. Its top was annealed with the learned potential PET-MAD-S 1.6, and r²SCAN+rVV10 then chose among several forms. This is the cleaved face, whose threefold Si and twofold N atoms have states in the gap. The crystal's own narrow channels run straight through the slab, to its held back. All that, and any count in its name, describes the surface as it was first made. A further search with nothing added, on learned potentials and then in DFT, found a rearranged form, which is the start here. Its energy against the first, in eV a cell, is -1.51 in r²SCAN+rVV10, -1.93 in RPBE and -1.71 in rev-vdW-DF2. Back bonds broken: 3 Si–N. New ones: 9 Si–N. Pairs of tetrahedra that share an edge, which may be unusually reactive: 9, against 0 at first. A real surface needn't have this form. Its lattice is r²SCAN+rVV10's, from our DFT code. Its free atoms were relaxed in r²SCAN in VASP, to a largest force of 0.03 eV/Å.", "threshold_in_r²SCAN": {"eV": 10.4, "between_eV": [10.2, 10.76], "found": "where the spare energy vanishes, by interpolation", "the_N_leaves_just_above_it_as": "N", "ratio_to_the_frozen_removal_energy": 1.39, "note": "After a kick of 10.2 eV, N comes clear, but too slowly along the normal to get away. It then still has 0.8 eV of sideways motion, and wasn't followed further, so it might bounce off, and a kick under this threshold remove it in the end."}, "the_kicked_atoms": {"about": "In r²SCAN, before the kick. Bonds are judged by distance, up to 1.25 times the covalent radii's sum, but none is counted between a compound's cations, and only one for an H on a non-metal. Bader's charges scatter by about 0.1 e between like atoms.", "kicked_mass_Da": 14.0, "depth_of_the_N_under_the_highest_atom_Å": 0.0, "bonds_to_the_rest_Å": {"N–Si": [1.63, 1.68]}, "Bader_charges_e": {"the_kicked_N": -2.13, "mean_of_the_atoms_that_hold_it": {"Si": 2.95}}, "the_slab's_gap_on_these_k_points_eV": 3.23}, "frozen_removal_energy": {"about": "The energy to take the kicked atoms far away with every atom frozen, theirs and the slab's, as single points on the r²SCAN structure. The slab and the free atoms are each neutral, and each the lowest that a few starting spins led to. The other methods start from r²SCAN's electronic states, and only rVV10 has long-range dispersion. Nothing relaxes, so it's more than a desorption energy.", "eV": {"r²SCAN": 7.46, "r²SCAN+rVV10": 7.54, "PBEsol": 8.0, "RPBE": 7.21, "HSE06": 7.47}, "the_methods": "agree that it costs energy", "spread_eV": 0.79, "spread_%_of_r²SCAN's": 10.6, "moments_in_r²SCAN_μB": {"free N": 3, "the slab that is left": 1.0}}, "trials_in_r²SCAN": [{"kick_eV": 10.2, "outcome": "N comes clear, but would fall back", "after_fs": 112, "steps_calculated": 68, "highest_rise_Å": 2.14, "kinetic_energy_along_the_normal_eV": 0.03, "binding_that_remains_eV": 0.04, "spare_eV": -0.06, "gained_by_changes_of_spin_state_eV": 0.05, "drift_of_the_total_energy_%_of_the_kick": 0.4}, {"kick_eV": 10.76, "outcome": "N leaves", "after_fs": 66, "steps_calculated": 56, "highest_rise_Å": 2.25, "kinetic_energy_along_the_normal_eV": 0.21, "binding_that_remains_eV": 0.05, "spare_eV": 0.12, "gained_by_changes_of_spin_state_eV": 0.07, "drift_of_the_total_energy_%_of_the_kick": 0.3}, {"kick_eV": 12.25, "outcome": "N leaves", "after_fs": 49, "steps_calculated": 52, "highest_rise_Å": 2.41, "kinetic_energy_along_the_normal_eV": 0.87, "binding_that_remains_eV": 0.05, "spare_eV": 0.78, "gained_by_changes_of_spin_state_eV": 0.1, "drift_of_the_total_energy_%_of_the_kick": 0.3}, {"kick_eV": 16.72, "outcome": "N leaves", "after_fs": 32, "steps_calculated": 48, "highest_rise_Å": 2.4, "kinetic_energy_along_the_normal_eV": 2.87, "binding_that_remains_eV": 0.07, "spare_eV": 2.77, "gained_by_changes_of_spin_state_eV": 0.06, "drift_of_the_total_energy_%_of_the_kick": 0.2}], "the_slowest_flight_that_left": {"about": "In r²SCAN, after the kick of 10.76 eV. The rise, the kinetic energy and the pull are along the normal, for the centre of mass of the kicked atoms with any ligands that hung on them, less any that have broken away. Their moment is that within the PAW spheres, which hold only part of it.", "columns": ["fs", "rise_Å", "kinetic_energy_eV", "the_cell's_potential_energy_eV", "pull_back_eV_per_Å", "moment_μB"], "rows": [[6.85, 0.52, 3.7, 1.8, 3.26, 0.0], [15.08, 1.01, 1.53, 5.26, 4.0, 0.17], [28.74, 1.5, 0.59, 6.93, 1.33, 1.56], [53.35, 2.03, 0.22, 8.25, 0.13, 1.88]], "hardest_pull_eV_per_Å": 5.37, "at_a_rise_of_Å": 0.8, "as_N_comes_clear": {"angle_from_the_normal_deg": 69, "kinetic_energy_of_its_sideways_motion_eV": 1.47, "kinetic_energy_of_the_slab_eV": 0.77, "largest_move_of_an_atom_of_the_slab_Å": 0.66}}, "least_energy_of_a_particle_that_could_give_the_kick": {"about": "By the kinematics of one elastic head-on collision, from the r²SCAN threshold. They hold only for one direct hit from behind the atom, as by an electron that has crossed a thin foil, and aren't thresholds for a plasma's ions.", "an_ion_eV": {"He": 15.0, "Ne": 10.7, "Ar": 13.5, "Kr": 21.2, "Xe": 29.8}, "an_electron_keV": 62.5}, "tests_of_the_method": {"The frozen removal energy in r²SCAN on a shifted 2×2 mesh": {"eV": 7.47, "difference_eV": 0.0, "difference_%": 0.1}, "The frozen removal energy in r²SCAN with harder or semicore PAW files at 600 eV": {"eV": 7.47, "difference_eV": 0.01, "difference_%": 0.1}}, "structure": {"about": "In Å, with atoms counted from 0.", "cell": [[13.158, 0.0, 0.0], [-6.579, 11.395, 0.0], [0.0, 0.0, 21.5]], "symbols": ["Si", "Si", "Si", "Si", "Si", "Si", "Si", "Si", "Si", "N", "N", "N", "N", "N", "N", "N", "N", "N", "N", "N", "N", "Si", "Si", "Si", "Si", "Si", "Si", "Si", "Si", "Si", "N", "N", "N", "N", "N", "N", "N", "N", "N", "N", "N", "N", "H", "H", "H", "H", "H", "H", "H", "H", "H", "H", "H", "H", "H", "H", "H", "H", "H", "H", "Si", "Si", "Si", "Si", "Si", "Si", "Si", "Si", "Si", "N", "N", "N", "N", "N", "N", "N", "N", "N", "N", "N", "N", "Si", "Si", "Si", "Si", "Si", "Si", "Si", "Si", "Si", "N", "N", "N", "N", "N", "N", "N", "N", "N", "N", "Si", "Si", "Si", "Si", "Si", "Si", "Si", "Si", "Si", "N", "N", "N", "N", "N", "N", "N", "N", "N", "N", "N", "N", "N", "N"], "positions": [[1.52, 2.207, 3.197], [1.52, 9.804, 3.197], [8.099, 6.006, 3.197], [3.908, 4.011, 3.197], [10.487, 0.212, 3.197], [-2.672, 7.809, 3.197], [1.152, 5.177, 3.197], [7.731, 1.378, 3.197], [7.731, 8.975, 3.197], [2.193, 3.798, 3.197], [8.772, 0.0, 3.197], [-4.386, 7.597, 3.197], [-0.203, 9.989, 3.197], [6.376, 6.19, 3.197], [-0.203, 2.392, 3.197], [4.609, 2.426, 3.197], [4.609, 10.023, 3.197], [-1.97, 6.225, 3.197], [-4.406, 10.375, 3.197], [2.173, 6.577, 3.197], [8.752, 2.779, 3.197], [5.059, 1.591, 4.649], [5.059, 9.188, 4.649], [-1.52, 5.39, 4.649], [-3.908, 11.183, 4.649], [2.672, 7.384, 4.649], [9.251, 3.586, 4.649], [-1.152, 10.017, 4.649], [5.427, 6.218, 4.649], [-1.152, 2.42, 4.649], [4.386, 0.0, 4.649], [4.386, 7.597, 4.649], [-2.193, 3.798, 4.649], [0.203, 5.205, 4.649], [6.782, 1.406, 4.649], [6.782, 9.003, 4.649], [1.97, 1.372, 4.649], [1.97, 8.969, 4.649], [8.549, 5.171, 4.649], [4.406, 4.818, 4.649], [10.985, 1.02, 4.649], [-2.173, 8.617, 4.649], [4.546, 1.866, 2.36], [4.546, 9.463, 2.36], [-2.033, 5.664, 2.36], [-3.89, 10.602, 2.359], [2.69, 6.803, 2.359], [9.268, 3.005, 2.359], [-0.657, 10.323, 2.36], [5.922, 6.525, 2.36], [-0.657, 2.727, 2.36], [1.971, 1.461, 2.0], [1.971, 9.058, 2.0], [8.55, 5.26, 2.0], [4.328, 4.775, 2.0], [10.907, 0.976, 2.0], [-2.251, 8.573, 2.0], [0.28, 5.159, 2.0], [6.859, 1.361, 2.0], [6.859, 8.958, 2.0], [1.441, 2.179, 6.114], [1.441, 9.777, 6.114], [8.02, 5.979, 6.113], [3.917, 4.001, 6.066], [10.497, 0.203, 6.066], [-2.662, 7.801, 6.066], [1.23, 5.111, 6.068], [7.809, 1.312, 6.068], [7.809, 8.909, 6.067], [2.232, 3.707, 6.085], [8.812, -0.091, 6.085], [-4.347, 7.505, 6.085], [-0.248, 10.093, 6.104], [6.331, 6.295, 6.104], [-0.248, 2.496, 6.104], [4.734, 2.447, 6.146], [4.735, 10.043, 6.146], [-1.845, 6.246, 6.146], [-4.386, 10.367, 6.102], [2.193, 6.569, 6.102], [8.772, 2.771, 6.102], [5.327, 1.724, 7.647], [5.327, 9.32, 7.647], [-1.252, 5.522, 7.647], [-3.886, 11.274, 7.575], [2.693, 7.475, 7.576], [9.272, 3.677, 7.575], [-1.207, 10.127, 7.566], [5.372, 6.329, 7.566], [-1.208, 2.53, 7.566], [4.414, 7.799, 7.794], [0.418, 4.921, 7.626], [6.997, 1.123, 7.626], [6.997, 8.72, 7.626], [1.612, 1.214, 7.514], [1.612, 8.811, 7.514], [8.192, 5.013, 7.513], [4.186, 5.1, 7.317], [10.765, 1.302, 7.317], [-2.393, 8.899, 7.317], [0.411, 0.406, 8.607], [0.411, 8.003, 8.607], [6.99, 4.206, 8.606], [4.402, 4.398, 8.89], [4.401, 11.994, 8.891], [-2.178, 8.196, 8.891], [1.668, 5.195, 8.841], [8.246, 1.398, 8.842], [-4.911, 8.994, 8.841], [9.416, 0.476, 9.496], [-1.064, 6.861, 8.727], [5.915, 5.509, 9.042], [-4.829, 10.684, 8.972], [5.515, 3.063, 8.728], [8.329, 3.088, 8.972], [2.838, 4.274, 9.497], [1.75, 6.886, 8.972], [5.515, 10.659, 8.727], [-2.165, 4.001, 7.793], [-0.664, 1.711, 9.042], [-3.742, 8.073, 9.497], [-0.664, 9.307, 9.041], [-2.165, 11.598, 7.794]], "held_atoms": [0, 1, 2, 3, 4, 5, 6, 7, 8, 9, 10, 11, 12, 13, 14, 15, 16, 17, 18, 19, 20, 21, 22, 23, 24, 25, 26, 27, 28, 29, 30, 31, 32, 33, 34, 35, 36, 37, 38, 39, 40, 41, 42, 43, 44, 45, 46, 47, 48, 49, 50, 51, 52, 53, 54, 55, 56, 57, 58, 59], "kicked_atoms": [109], "direction_of_the_kick": [0.488, 0.59, 0.643], "moves_of_over_0.2_Å_by_the_end_of_the_trial_at_10.76_eV": {"Si 64": [-0.02, 0.1, 0.19], "N 98": [-0.1, 0.04, 0.36], "Si 104": [0.4, 0.29, 0.44], "Si 107": [-0.1, -0.01, 0.2], "N 109": [2.54, 2.92, 2.25], "N 117": [0.14, 0.16, 0.13], "N 119": [0.27, 0.2, -0.05]}}, "run_times": ["r²SCAN relaxation in VASP (123 atoms): 305 s on 32 vCPUs (AMD EPYC).", "single point in VASP (r²SCAN), 10 runs (122 to 123 atoms): 78 to 531 s each on 32 vCPUs (AMD EPYC, Intel Xeon).", "single points of a free atom or molecule in VASP, in several spin states (r²SCAN), 2 runs (1 atoms): 18 to 43 s each on 16 vCPUs (AMD EPYC, Intel Xeon).", "a leg of a r²SCAN trajectory in VASP, 5 runs (123 atoms): 2,335 to 4,081 s each on 32 vCPUs (Intel Xeon).", "single points in VASP (r²SCAN, r²SCAN+rVV10, PBEsol, RPBE), 2 runs (122 to 123 atoms): 122 to 194 s each on 32 vCPUs (AMD EPYC).", "single points of a free atom or molecule in VASP, in several spin states (r²SCAN, r²SCAN+rVV10, PBEsol, RPBE) (1 atoms): 28 s on 16 vCPUs (AMD EPYC).", "r²SCAN single point in VASP, with Bader's charges by critic2 (123 atoms): 148 s on 32 vCPUs (AMD EPYC).", "single points in VASP (r²SCAN, HSE06), 2 runs (122 to 123 atoms): 410 to 964 s each on 32 vCPUs (AMD EPYC, Intel Xeon).", "single points of a free atom or molecule in VASP, in several spin states (r²SCAN, HSE06) (1 atoms): 52 s on 16 vCPUs (AMD EPYC)."]}